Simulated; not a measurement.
{"formula": "LiIn(IO3)4", "space_group": "P-1", "property": "orbital make-up of the electronic states", "method": {"name": "r²SCAN+rVV10, with Löwdin's projections of the states", "program": "our DFT code", "known_error": "In our tests on 61 crystals, our DFT code and VASP agreed within 0.05 eV on a centre and 1 point on a share nine times in ten, but another choice of orbitals often changes a share by 10 to 60% of itself, and typically moves a centre by 0.1 eV, or by 0.3 for an early metal's d and 0.7 for a metal's p."}, "notes": ["Our DFT code projects the states on free atoms' orbitals, made orthogonal by Löwdin's method, and our own script averages over energy, so counts and shares are approximate.", "A shell's centre is the mean energy of the middle 80% of its filled states, over all its element's atoms, and its marks are the means around their 10% and 90% points. Its count includes its share of the bonds, so a formally empty shell has one too.", "What a shell has below the lowest energy that is counted, as in the 2s bands of N, O and F, is left out, so its count can be short.", "Energies are from the valence-band top, and states are counted down to −12 eV, or −17 for In 5s. A shell may have gaps between its marks, so its centre is a mean and needn't be a level. Weight in a distant band can pull a mark far out, and the centre too.", "The shares of the highest filled and the lowest empty state are means over any states that are degenerate with them. Those within 0.3 eV can differ, since a flatter band nearby can outweigh that state.", "The rest of the states lies in shells that aren't named, such as most elements' outer s, or in no orbital, as between the atoms. Most metals' empty p shells aren't projected on, so their neighbours' counts and shares take in part of that weight.", "These states are calculated without spin–orbit coupling, which would split I 5p and In 5p.", "The remaining notes are on the crystal's structure and ground state.", "The gap in r²SCAN+rVV10 is typically 20 to 30% too narrow, by our tests."], "values": {"filled_shells": {"In 5s": {"electrons_per_atom": 0.5, "centre_eV": -5.61, "lower_mark_eV": -8.8, "upper_mark_eV": -2.7}, "In 5p": {"electrons_per_atom": 0.7, "centre_eV": -4.14, "lower_mark_eV": -7.6, "upper_mark_eV": -1.7}, "I 5p": {"electrons_per_atom": 2.2, "centre_eV": -5.02, "lower_mark_eV": -7.3, "upper_mark_eV": -2.0}, "O 2p": {"electrons_per_atom": 4.9, "centre_eV": -2.31, "lower_mark_eV": -5.7, "upper_mark_eV": -0.6}}, "shares_within_0.3_eV_of_the_valence_band_top_percent": {"O 2p": 83, "I 5p": 6, "the rest": 10}, "shares_within_0.3_eV_of_the_conduction_band_bottom_percent": {"I 5p": 48, "O 2p": 25, "In 5s": 11, "the rest": 16}, "shares_of_the_highest_filled_state_percent": {"O 2p": 81, "I 5p": 7, "the rest": 11}, "shares_of_the_lowest_empty_state_percent": {"I 5p": 47, "O 2p": 22, "In 5s": 14, "the rest": 16}}, "structure": {"cell": {"a": 4.829, "b": 6.463, "c": 8.531, "alpha": 85.91, "beta": 89.75, "gamma": 88.94}, "sites": [["Li", "1a", 0, 0, 0], ["In", "1c", 0, 0.5, 0], ["I", "2i", 0.013, 0.7988, 0.6577], ["I", "2i", 0.4913, 0.7227, 0.2625], ["O", "2i", 0.1436, 0.7661, 0.8626], ["O", "2i", 0.2097, 0.0327, 0.6043], ["O", "2i", 0.2441, 0.6144, 0.5727], ["O", "2i", 0.2536, 0.2665, 0.8962], ["O", "2i", 0.2827, 0.5123, 0.1913], ["O", "2i", 0.2788, 0.9384, 0.1878]], "relaxed_in": "r²SCAN+rVV10", "starting_structure": "a calculated one from the Materials Project"}, "ground_state": {"method": "r²SCAN+rVV10", "program": "our DFT code", "energy_above_hull_meV_per_atom": 0, "magnetic_order": "none"}, "run_times": {"this_property": ["Our DFT code, r²SCAN+rVV10 single point with density of states (18 atoms, 60 k-points, 756-point k-mesh for the density of states): 50 s on 16 vCPUs (AMD EPYC)."]}}